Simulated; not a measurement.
{"series": "CH3CH(CH3)OH* → CH3CH(CH2)OH* + H* on Mo(110)", "what_changes": "the layer that covers the face", "about": "These values are gathered from the members' own records, and the series may have further members that aren't given here. A pair of members is compared in the methods that have both. The methods disagree on it if two put it in opposite orders, each by more than any stated margin, and it's otherwise too close to tell if one is within that margin. Signs are counted likewise. A percentage is null where the mean size is within the margin. Agreement between methods doesn't show that they're right.", "quantities": [{"quantity": "the top above the free molecule, in eV", "methods_and_checks": ["Plane-wave PAW DFT. rev-vdW-DF2 made the structures and vibrations, from starts that learned potentials proposed, and r²SCAN+rVV10, optB88-vdW and RPBE are single points on those structures. optB88-vdW is close kin to rev-vdW-DF2, so their agreement shows little. RPBE has no dispersion, so it binds large fragments too weakly, to the slab and to each other. A star marks what is adsorbed. Energies are electronic, with no zero-point energy unless they say so. PET-MAD ran with D3 dispersion. A covered cell keeps its whole layer, and no barrier to getting through that is counted. Against 15 barriers of small molecules on Ru, Rh, Ir and NiAl, derived from measurements (three are those of functionals that match molecular beams, one of them RPBE), the mean absolute error was 0.41 eV (46% of the mean size) in rev-vdW-DF2, 0.50 (55%) in r²SCAN+rVV10, 0.35 (39%) in optB88-vdW and 0.16 (18%) in RPBE. On average rev-vdW-DF2 put the 7 from the gas 0.56 eV (77%) too low, the 5 splittings on the surface 0.29 eV (31%) too low and the 3 recombinations 0.28 eV (22%) too high. In rev-vdW-DF2, 29 differences between them of over 0.2 eV (0.87 on average) were 58% off, and 86% had the right sign. So rev-vdW-DF2 missed our pass mark (0.2 eV and 25%, with differences under 50% off and 85% right in sign). RPBE met it. Trends between faces are barely tested. No measured case had a halogen, a precursor or a large ligand, or was on Mo or a silicide. That check is of clean faces. Among spectators only two values were checked, water's binding among O on Ru and CO's barrier to burning among O on Rh (with 0.44 of a layer, against the measured 0.5), and the mean absolute error was 0.18 eV (20% of the mean size) in rev-vdW-DF2, 0.33 (37%) in r²SCAN+rVV10, 0.18 (21%) in optB88-vdW and 0.27 (30%) in RPBE. These are too few for a pass."], "members": [{"member": "none", "rev-vdW-DF2": -0.34, "r²SCAN+rVV10": -0.5, "optB88-vdW": -0.31, "RPBE": 0.84}, {"member": "PhMe*, 2 in the cell, or 1.1 a nm² (PhMe is toluene, C7H8)", "note": "Its own record lists doubts.", "rev-vdW-DF2": -0.14, "r²SCAN+rVV10": -0.24, "optB88-vdW": -0.16, "RPBE": 0.96}, {"member": "C6H6*, 3 in the cell, or 1.7 a nm² (C6H6 is benzene, C6H6)", "note": "Its own record lists doubts.", "rev-vdW-DF2": 0.11, "r²SCAN+rVV10": 0.04, "optB88-vdW": 0.09, "RPBE": 1.44}, {"member": "PhEt*, 3 in the cell, or 1.7 a nm² (PhEt is ethylbenzene, C8H10)", "note": "Its own record lists doubts.", "rev-vdW-DF2": -0.06, "r²SCAN+rVV10": -0.16, "optB88-vdW": -0.09, "RPBE": 1.14}, {"member": "CH2CHCHCH2*, 2 in the cell, or 1.8 a nm²", "note": "Its own record lists doubts. ", "rev-vdW-DF2": -0.2, "r²SCAN+rVV10": -0.32, "optB88-vdW": -0.19, "RPBE": 1.02}, {"member": "(Cp)*, 4 in the cell, or 2.3 a nm² (Cp is cyclopentadienyl, C5H5)", "note": "Its own record lists doubts.", "rev-vdW-DF2": -0.07, "r²SCAN+rVV10": -0.19, "optB88-vdW": -0.08, "RPBE": 1.41}, {"member": "(EtCp)*, 4 in the cell, or 2.3 a nm² (EtCp is ethylcyclopentadienyl, C7H9)", "rev-vdW-DF2": 0.37, "r²SCAN+rVV10": 0.21, "optB88-vdW": 0.34, "RPBE": 2.04}, {"member": "acac*, 4 in the cell, or 2.3 a nm² (acac is acetylacetonate, C5H7O2)", "note": "Its own record lists doubts. ", "rev-vdW-DF2": 0.23, "r²SCAN+rVV10": -0.05, "optB88-vdW": 0.37, "RPBE": 1.79}, {"member": "CH2CHCH2*, 3 in the cell, or 2.7 a nm²", "note": "Its own record lists doubts.", "rev-vdW-DF2": 0.3, "r²SCAN+rVV10": 0.22, "optB88-vdW": 0.23, "RPBE": 1.48}, {"member": "(CH3)3CN*, 5 in the cell, or 2.9 a nm²", "rev-vdW-DF2": 0.31, "r²SCAN+rVV10": 0.2, "optB88-vdW": 0.27, "RPBE": 2.07}, {"member": "PF3*, 4 in the cell, or 3.6 a nm²", "note": "Its own record lists doubts.", "rev-vdW-DF2": -0.77, "r²SCAN+rVV10": -0.92, "optB88-vdW": -0.83, "RPBE": 0.74}, {"member": "N(CH3)2*, 5 in the cell, or 4.5 a nm²", "note": "Its own record lists doubts. ", "rev-vdW-DF2": 0.67, "r²SCAN+rVV10": 0.5, "optB88-vdW": 0.62, "RPBE": 2.52}, {"member": "Br*, 6 in the cell, or 5.3 a nm²", "note": "Its own record lists doubts.", "rev-vdW-DF2": 0.13, "r²SCAN+rVV10": 0.01, "optB88-vdW": 0.12, "RPBE": 1.47}, {"member": "I*, 6 in the cell, or 5.3 a nm²", "note": "Its own record lists doubts.", "rev-vdW-DF2": 0.41, "r²SCAN+rVV10": 0.3, "optB88-vdW": 0.44, "RPBE": 1.92}, {"member": "Cl*, 9 in the cell, or 8.0 a nm²", "note": "Its own record lists doubts. ", "rev-vdW-DF2": 1.13, "r²SCAN+rVV10": 1.06, "optB88-vdW": 1.15, "RPBE": 2.77}, {"member": "CO*, 12 in the cell, or 10.7 a nm²", "rev-vdW-DF2": 0.73, "r²SCAN+rVV10": 0.5, "optB88-vdW": 0.85, "RPBE": 3.1}, {"member": "F*, 12 in the cell, or 10.7 a nm²", "note": "Its own record lists doubts. ", "rev-vdW-DF2": -0.25, "r²SCAN+rVV10": -0.33, "optB88-vdW": -0.25}, {"member": "O*, 12 in the cell, or 10.7 a nm²", "note": "Its own record lists doubts. ", "rev-vdW-DF2": 0.08, "r²SCAN+rVV10": -0.05, "optB88-vdW": 0.07, "RPBE": 1.61}]}]}